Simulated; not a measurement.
{"formula": "Sr6CaHf(BO3)6", "space_group": "R-3", "property": "band gap under pressure", "method": {"name": "r²SCAN, from cells of slightly less and more volume with the shape and atoms relaxed, at 0 K", "program": "dft", "known_error": "In our tests of r²SCAN on nine mostly stiff crystals without moments, the gap's dE/d ln V was on average 1.0 eV from the measured one and its dE/dP 7 meV per GPa, though a soft crystal's error per GPa can be many times that."}, "notes": ["The slopes leave out spin–orbit coupling, which can change them.", "The remaining notes are on the crystal's structure and ground state.", "The gap in r²SCAN is typically 20 to 30% too narrow, by our tests."], "caution": "Some of these results are doubtful; see the notes after them.", "values": {"gap_slope_with_pressure_meV_per_GPa": null, "gap_slope_with_log_volume_eV": null, "least_direct_gap_slope_with_log_volume_eV": null, "hydrostatic_bulk_modulus_GPa": 68.0}, "structure": {"cell": {"a": 12.291, "c": 9.325}, "sites": [["Sr", "18f", 0.0362, 0.4666, 0.3128], ["Ca", "3a", 0, 0, 0], ["Hf", "3b", 0, 0, 0.5], ["B", "18f", 0.0597, 0.1961, 0.2376], ["O", "18f", 0.0068, 0.2641, 0.1906], ["O", "18f", 0.0345, 0.8669, 0.1538], ["O", "18f", 0.0437, 0.1587, 0.3825]], "relaxed_in": "r²SCAN", "starting_structure": "a calculated one from the Materials Cloud three-dimensional crystals database, as copied in the data set Massive Atomic Diversity"}, "ground_state": {"method": "r²SCAN", "program": "dft", "energy_above_hull_meV_per_atom": 0, "band_gap_eV": 5.31, "band_gap_with_spin_orbit_eV": 5.28, "magnetic_order": "none"}, "notes_on_the_results": {"notes": ["With 2% less and more volume (steps of 0.02 in ln V), and the shape and atoms relaxed, the pressure changes by +1.50 and −1.22 GPa, which is a bulk modulus of 68.0 GPa. Each 1% of volume changes a by 0.39% and c by 0.21%.", "The r²SCAN gap changes by +90 meV when squeezed and by −115 meV when stretched. Those make no single slope. The squeezed side alone gives a dE/d ln V of −4.51 eV and the stretched side −5.73, and neither counts as a result.", "The least direct gap changes by +95 meV when squeezed and by −117 meV when stretched. Those make no single slope. The squeezed side alone gives a dE/d ln V of −4.73 eV and the stretched side −5.83, and neither counts as a result."]}, "run_times": {"this_property": ["r²SCAN relaxation in a fixed cell, 5 runs (32 atoms, 100 k-points): from 16 s (4 steps) to 28 s (6 steps) on 16 vCPUs (AMD EPYC), summing to 1.8 min.", "r²SCAN single point with band energies, 3 runs (32 atoms, 3×3×3 k-mesh, bands at 30 k-points): 9 to 11 s each on 16 vCPUs (AMD EPYC), summing to 30 s.", "Together these used 37 vCPU-minutes."]}}